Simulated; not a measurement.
{"formula": "CuSnH2F8", "space_group": "P-1", "property": "effective masses", "method": {"name": "r²SCAN+rVV10 without spin–orbit coupling or phonons, as the bare bands' conductivity masses, averaged over each edge's carriers at 300 K", "program": "The DFT code and BoltzTraP2 26.3.1"}, "notes": ["A carrier's mass is the harmonic mean over directions.", "The distance to the next band is the least at one k-point, among the states within 0.1 eV of the edge.", "A density-of-states mass is that of one band with both spins which would hold as many carriers.", "The moments are held in their order, which a real crystal may have lost at 300 K. Another order, even of nearly the same energy, can halve or double a heavy mass.", "Values are capped at 50 mₑ. A heavier mass is only rough, and the interpolation's noise can make it far too light.", "Coordinates of k are in the reciprocal axes of the conventional cell.", "The remaining notes are on the crystal's structure and ground state.", "Without a U, the gap in r²SCAN+rVV10 of a compound with moments on an open d shell can be several times too narrow.", "r²SCAN+rVV10 can choose the wrong magnetic order, or give one to a crystal that really has none."], "caution": "Some of these results are doubtful; see the notes after them.", "values": {"electron_mass_mₑ": 18, "electron_masses_by_direction_mₑ": {"at 20° from [1−1−1]": 11, "at 14° from [101]": 15, "at 10° from [110]": "over 50"}, "electron_density_of_states_mass_mₑ": 7.8, "effective_density_of_conduction_states_at_300_K_per_cm3": 5.5e+20, "conduction_bottom_at": "zone-boundary point k = (0, 0, 0.5)", "distance_to_the_next_conduction_band_of_its_spin_eV": 2.31, "distance_to_the_conduction_bottom_of_the_other_spin_eV": 2.35, "hole_mass_mₑ": 41, "hole_masses_by_direction_mₑ": {"at 4° from c": 17, "at 19° from b": "over 50", "at 15° from the normal to the bc plane": "over 50"}, "hole_density_of_states_mass_mₑ": 19, "effective_density_of_valence_states_at_300_K_per_cm3": 2e+21, "valence_top_at": "Γ", "distance_to_the_next_valence_band_of_its_spin_eV": 0.72, "distance_to_the_valence_top_of_the_other_spin_eV": 0.77}, "structure": {"cell": {"a": 4.57, "b": 4.637, "c": 6.484, "alpha": 98.43, "beta": 90.54, "gamma": 99.47}, "sites": [["Cu", "1a", 0, 0, 0], ["Sn", "1b", 0, 0, 0.5], ["H", "2i", 0.2585, 0.55, 0.851], ["F", "2i", 0.195, 0.1773, 0.2552], ["F", "2i", 0.2215, 0.2703, 0.7469], ["F", "2i", 0.2842, 0.7274, 0.9633], ["F", "2i", 0.2788, 0.7375, 0.5046]], "relaxed_in": "r²SCAN+rVV10", "starting_structure": "a calculated one from the Alexandria database"}, "ground_state": {"method": "r²SCAN+rVV10", "program": "dft", "energy_above_hull_meV_per_atom": 69, "magnetic_order": "ferromagnetic", "kind_of_order_is_decided_in_this_method": false}, "notes_on_the_results": {"notes": ["Electrons, whose edge lies at the zone-boundary point k = (0, 0, 0.5): 11.2 mₑ at 20° from [1−1−1], 15.1 at 14° from [101] and 72 at 10° from [110], with a harmonic mean of 17.7. Their density-of-states mass, that of one band with both spins which would hold as many carriers as all their valleys do, is 7.80 mₑ. At the edge's own wavevector, the next band of its spin lies 3.19 eV higher. Among the states within 0.1 eV of the edge, that vertical distance falls to about 2.31 eV. The other spin's edge lies about 2.35 eV higher.", "Holes, whose edge lies at Γ: 16.9 mₑ at 4° from c, 100 at 19° from b and 210 at 15° from the normal to the bc plane, with a harmonic mean of 40.7. Their density-of-states mass, that of one band with both spins which would hold as many carriers as all their valleys do, is 18.7 mₑ. At the edge's own wavevector, the next band of its spin lies 0.78 eV lower. Among the states within 0.1 eV of the edge, that vertical distance falls to about 0.72 eV. The other spin's edge lies about 0.77 eV lower.", "HSE06 puts the valence top at zone-boundary point k = (0.5, 0, 0), so the holes' masses may differ from these.", "The gap of these bands, 1.70 eV, is well under HSE06's, 5.12, but HSE06 can overstate the gaps of such compounds, so either may be the nearer.", "The remaining notes are on the crystal's structure and ground state.", "The magnetic order is undecided, since the lowest states are too close to rank with confidence."], "on_the_method": {"known_error": "We have no test on magnets or on bands as narrow as its electrons' and holes', whose masses depend strongly on the functional, and whose real carriers often hop as small polarons."}}, "run_times": {"this_property": ["r²SCAN+rVV10 single point with band energies, 4 runs (12 atoms, 288 k-points, spin-polarised): from 19 s (bands at 100 k-points) to 35 s (bands at 320 k-points) on 16 vCPUs (Intel Xeon), summing to 1.9 min.", "BoltzTraP2, band interpolation and Boltzmann transport (12 atoms, 2 bands, 263 irreducible k-points): 4 s on 4 vCPUs (AMD EPYC).", "Together these used 30 vCPU-minutes."]}}